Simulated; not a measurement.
{"formula": "Mn6Ga3C2N", "space_group": "C2/m", "property": "altermagnetism and spin splitting", "method": {"name": "r²SCAN", "program": "dft", "known_error": "Its classing of a given order agreed with a second analysis for all 137 antiferromagnets in our tests, so it is as sure as the calculated order and structure."}, "notes": ["The remaining notes are on the crystal's structure and ground state.", "r²SCAN can give a metal moments that are too large, or that the real one lacks, and can choose the wrong order."], "structure": {"cell": {"a": 5.041, "b": 8.629, "c": 6.696, "beta": 105.96}, "sites": [["Mn", "4i", 0.2272, 0, 0.6694], ["Mn", "8j", 0.2253, 0.3335, 0.6738], ["Ga", "2a", 0, 0, 0], ["Ga", "4g", 0, 0.3334, 0], ["C", "4h", 0, 0.1673, 0.5], ["N", "2d", 0, 0.5, 0.5]], "relaxed_in": "r²SCAN", "starting_structure": "a calculated one from the Alexandria database"}, "values": {"is_altermagnet": false, "largest_spin_moment_within_a_sphere_μB": 2.67, "best_other_order_less_best_altermagnet_meV_per_magnetic_atom": -47}, "ground_state": {"method": "r²SCAN", "program": "dft", "energy_above_hull_meV_per_atom": 66, "magnetic_order": "antiferromagnetic"}, "notes_on_the_results": {"notes": ["In the calculated order, spins are parallel out to 2.75 Å, and opposed in all of the Mn1–Mn2 pairs at 2.78 Å and in all of the Mn2–Mn2 pairs at 2.81 Å. An element's sites are numbered as they come in the structure. The real crystal's pattern can be another.", "It isn't an altermagnet, since a translation takes one spin's atoms to the other's, which makes the two spins' bands the same at every k-point. Of the orders that were searched, the best altermagnet lies 47 meV per Mn higher. That compares the best order of each sort on the structure and k-points of the search's rougher runs, and so leaves out what each gains by relaxing."]}}